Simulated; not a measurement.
{"formula": "BiCdS2Br", "space_group": "C2/m", "property": "elastic stiffness", "method": {"name": "r²SCAN, from the stresses under strains of about 1% with the atoms relaxed, at 0 K", "program": "dft", "known_error": "In our tests of r²SCAN on semiconductors and insulators without moments, the bulk modulus was typically 6% from the measured one (167 crystals), and the shear modulus 4%, mostly too high (57)."}, "notes": ["The constants are the independent ones, in Voigt's notation, with x along a and y in the plane of a and b.", "The first three moduli are a polycrystal's, as Hill's means of Reuss's and Voigt's bounds, and they give the sound speeds and the Debye temperature. The hydrostatic bulk modulus is a single crystal's, in the limit of zero pressure. The minimum conductivity is Cahill's estimate of what vibrations alone would carry in the same solid fully disordered, at high temperature, and isn't the crystal's.", "An elastically stable crystal can still have unstable vibrations.", "The values leave out spin–orbit coupling.", "The remaining notes are on the crystal's structure and ground state.", "Without spin–orbit coupling, the gap in r²SCAN of a compound of Pb, Bi or Po can be far wider than the real one, as it is in PbTe and Bi₂Te₃.", "With spin–orbit coupling a gap in r²SCAN is usually too narrow, so it needn't be nearer the real one than the gap without."], "values": {"bulk_modulus_GPa": 38.8, "shear_modulus_GPa": 20.5, "young_modulus_GPa": 52.2, "poisson_ratio": 0.28, "elastically_stable": true, "elastic_constants_GPa": {"C11": 58.5, "C12": 27.6, "C13": 23.7, "C22": 85.7, "C23": 28.5, "C33": 54.6, "C44": 18.8, "C55": 21.6, "C66": 26.1, "C15": 4.0, "C25": 4.4, "C35": -1.5, "C46": 5.8}, "density_g_per_cm3": 6.08, "hydrostatic_bulk_modulus_GPa": 37.8, "bulk_modulus_bounds_GPa": [37.8, 39.8], "shear_modulus_bounds_GPa": [19.7, 21.2], "universal_anisotropy_index": 0.44, "bulk_over_shear_modulus": 1.9, "young_moduli_along_x_y_z_GPa": [44.3, 65.4, 40.2], "linear_compressibilities_along_x_y_z_per_TPa": [10.5, 4.65, 11.3], "longitudinal_sound_speed_km_per_s": 3.3, "transverse_sound_speed_km_per_s": 1.83, "mean_sound_speed_km_per_s": 2.04, "debye_temperature_K": 207, "minimum_lattice_thermal_conductivity_W_per_m_K": 0.45}, "structure": {"cell": {"a": 13.073, "b": 4.03, "c": 9.656, "beta": 91.58}, "sites": [["Bi", "4i", 0.283, 0, 0.1941], ["Cd", "2a", 0, 0, 0], ["Cd", "2c", 0, 0, 0.5], ["S", "4i", 0.0812, 0, 0.7564], ["S", "4i", 0.3563, 0, 0.9464], ["Br", "4i", 0.3625, 0, 0.57]], "relaxed_in": "r²SCAN", "starting_structure": "a measured one from the Crystallography Open Database"}, "ground_state": {"method": "r²SCAN", "program": "dft", "energy_above_hull_meV_per_atom": 0, "magnetic_order": "none"}, "run_times": {"this_property": ["r²SCAN relaxation in a fixed cell for the elastic constants, 9 runs (10 atoms, 96 k-points): from 11 s (3 steps) to 28 s (6 steps) on 16 vCPUs (AMD EPYC), summing to 2.8 min."]}}